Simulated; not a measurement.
{"formula": "GaAsO4", "space_group": "P3_121", "property": "the elastic constants, and the bulk, shear and Young's moduli", "method": {"name": "small strains, starting from the crystal as relaxed in revTPSS", "program": "VASP 6.6.1", "run_in": "revTPSS", "as_run": ["VASP strained the relaxed crystal, in revTPSS."], "by_quantity": ["bulk modulus: revTPSS, Hill's mean"], "in_general": "The cell is strained slightly along each independent direction, its atoms are relaxed, and the elastic constants are read from the stresses, in the ground state's own method and magnetic order. The moduli are Hill's means for a dense polycrystal at 0 K. They say how a perfect crystal gives at first, and nothing of when it yields or breaks. Our DFT code, VASP or ABINIT gives the forces and stresses, and our own scripts fit the constants to them. Outside our DFT code they also relax the atoms, and they correct VASP's stress for its cutoff."}, "notes": ["VASP strained the relaxed crystal, in revTPSS."], "structure": {"cell": {"a": 5.063, "c": 11.58}, "sites": [["Ga", "3a", 0.4537, 0, "1/3"], ["As", "3b", 0.4523, 0, "5/6"], ["O", "6c", 0.0816, 0.6844, 0.2835], ["O", "6c", 0.1049, 0.7059, 0.7951]], "relaxed_in": "revTPSS", "starting_structure": "a measured one from the Crystallography Open Database"}, "values": {"bulk_modulus_in_GPa": 29, "shear_modulus_in_GPa": 21, "Young's_modulus_in_GPa": 51}, "notes_on_the_results": {"notes": ["Elastic constants in GPa (atoms relaxed under strains of about 1%, x along a and y in the plane of a and b): C₁₁ = 45.5, C₁₂ = 14.5, C₁₃ = 17.7, C₃₃ = 83.1, C₄₄ = 25.8, C₁₄ = 0.6.", "A polycrystal, by Hill's mean: bulk modulus 29.3 GPa, shear modulus 20.9 GPa, Young's modulus 50.7 GPa, Poisson's ratio 0.21."]}, "run_times": {"this_calculation": ["The learned potential PET-OMat, finite-difference Hessian to precondition DFT's relaxation, 5 runs (18 atoms): 12 to 14 s each on 4 vCPUs (AMD EPYC), summing to 68 s.", "VASP, revTPSS relaxation in a fixed cell for the elastic constants, 5 runs (18 atoms, 72 k-points): from 4.0 min (2 steps) to 15 min (5 steps) on 16 vCPUs (AMD EPYC), summing to 59 min.", "Together these used 16 vCPU-hours."]}}